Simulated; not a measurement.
{"formula": "Sc2IrPtIn4", "space_group": "Amm2", "property": "plasma frequency and Fermi velocity", "method": {"name": "r²SCAN", "program": "The DFT code and BoltzTraP2 26.3.1", "known_error": "In our tests on 28 metals, its plasma frequencies missed the measured ones by 13% in the median and were mostly too high, most of all in the magnets Fe and FeSn, at 1.7 and 2.6 times the measured."}, "notes": ["BoltzTraP2 interpolated the bands from 551 irreducible k-points. The sums over the Fermi surface are at 300 K, without spin–orbit coupling. The plasma frequency is Drude's, unscreened. All electrons are taken to have one mean free path λ, which isn't calculated. Correlations that make electrons heavier are left out."], "caution": "The crystal's structure or ground state is in some doubt; see the notes after the results.", "structure": {"cell": {"a": 8.518, "b": 3.775, "c": 10.22}, "sites": [["Sc", "2a", 0, 0, 0], ["Sc", "2b", 0.5, 0, 0.1347], ["Ir", "2a", 0, 0, 0.3117], ["Pt", "2b", 0.5, 0, 0.8334], ["In", "4c", 0.2026, 0, 0.7098], ["In", "4c", 0.2939, 0, 0.4348]], "relaxed_in": "r²SCAN", "starting_structure": "a calculated one from the Open Quantum Materials Database"}, "values": {"plasma_frequency_eV": 3.77, "rms_fermi_velocity_1e5_m_per_s": 5.05, "resistivity_times_mean_free_path_1e-16_ohm_m2": 18.4, "lowest_plasma_frequency_eV": 3.32, "highest_plasma_frequency_eV": 4.15, "resistivity_times_mean_free_path_along_best_axis_1e-16_ohm_m2": 16.2, "resistivity_times_mean_free_path_along_worst_axis_1e-16_ohm_m2": 21.1}, "ground_state": {"method": "r²SCAN", "program": "dft", "energy_above_hull_meV_per_atom": 38, "magnetic_order": "none"}, "notes_on_the_results": {"notes": ["The plasma frequency is 4.15 eV along b, 3.80 along c and 3.32 along a, with a root mean square of 3.77. On their own k-mesh, these sums have 0.44 states per eV and atom at the Fermi level.", "The resistivity times λ is 16.2 × 10⁻¹⁶ Ω m² along b, 18.4 along c and 21.1 along a, with a harmonic mean of 18.4.", "The remaining notes are on the crystal's structure and ground state.", "The crystal's relaxation moved far from the starting structure."]}, "run_times": {"this_property": ["r²SCAN single point with band energies (8 atoms, 288 k-points, bands at 88 k-points): 34 s on 4 vCPUs (AMD EPYC).", "r²SCAN single point with band energies, 4 runs (8 atoms, 288 k-points): from 15 s to 40 s (both of those: bands at 320 k-points) on 16 vCPUs, summing to 1.7 min.", "BoltzTraP2, band interpolation and Boltzmann transport, 3 runs (8 atoms, 4 bands): from 4 s (88 irreducible k-points) to 5 s (238 irreducible k-points) on 4 vCPUs (AMD EPYC), summing to 13 s.", "Together these used 30 vCPU-minutes."]}}